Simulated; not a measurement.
{"formula": "VNi9Sb2", "space_group": "P4/mmm", "property": "Mössbauer parameters", "of": {"nucleus": "121Sb"}, "method": {"name": "r²SCAN", "program": "dft", "known_error": "In our tests its isomer shifts missed 16 measured ones by 0.5 mm/s on average, and its quadrupole couplings missed 83 measured ones of various elements, three of them Sb's, by 10% in the median."}, "notes": ["The parameters are for atoms at rest. Velocities are for the γ ray of 37.13 keV. The coupling is eQVzz, for the ground level's tabulated quadrupole moment Q of −543 mb (Stone, IAEA, INDC(NDS)-0833, 2021).", "The hyperfine field rests on the calculated magnetic order, leaves out its orbital and dipolar parts, and isn't given as a value. At Sb in Pd₂MnSb it was 15% too large (Phys. Rev. C 13, OSTI 7362589).", "The isomer shift is against InSb, from the density at the nucleus by a straight line that is fitted to the measured shifts of 16 sites. In our tests that line put InSb itself at +0.47 mm/s, and not at zero. How well it ranks similar crystals hasn't been tested.", "Spin–orbit coupling is left out, which can move the gradients at and beside Sb. In our tests it moved some heavy elements' by next to nothing, and Bi's in Bi₂Se₃ by over half.", "The gradients are those of the magnetic state, whose order, uneven filling of the orbitals or slight distortion can give a site a gradient or an asymmetry that the structure's symmetry forbids."], "caution": "The crystal's structure or ground state is in some doubt; see the notes after the results.", "structure": {"cell": {"a": 3.641, "c": 10.899}, "sites": [["V", "1a", 0, 0, 0], ["Ni", "1c", 0.5, 0.5, 0], ["Ni", "2e", 0, 0.5, 0.5], ["Ni", "2h", 0.5, 0.5, 0.3264], ["Ni", "4i", 0, 0.5, 0.1516], ["Sb", "2g", 0, 0, 0.3282]], "relaxed_in": "r²SCAN", "starting_structure": "a calculated one from the Alexandria database"}, "values": {"sites": {"Sb": {"isomer_shift_mm_per_s": 3.2, "quadrupole_coupling_mm_per_s": -1.23, "Vzz_1e21_V_per_m2": 2.81, "asymmetry": 0, "Vzz_axis": "along c", "contact_hyperfine_field_T": null}}}, "ground_state": {"method": "r²SCAN", "program": "dft", "energy_above_hull_meV_per_atom": 41, "magnetic_order": "antiferromagnetic", "kind_of_order_is_decided_in_this_method": false}, "notes_on_the_results": {"notes": ["At Sb the calculation gives a contact hyperfine field of size 5.5 T.", "By Löwdin's projections, Sb's valence shell holds 1.60 s and 3.69 p electrons, of which the p orbital along the axis of Vzz holds 1.24 electrons, and the two across it 1.23 each on average. These counts move charge from anions to cations, so they compare only between sites with like neighbours, and to about 0.03 electron. In our tests an imbalance of under 0.2 electron followed the gradient poorly. In a few test crystals an s electron was worth about −19 mm/s of shift, and a p electron +1.", "The remaining notes are on the crystal's structure and ground state.", "The magnetic order is undecided, since the lowest states are too close to rank with confidence. DFT often gives a metal weak moments that the real one lacks, so this one's may not be real."]}, "run_times": {"this_property": ["r²SCAN single point with electric field gradients, 2 runs (24 atoms, spin-polarised): 93 s (392 k-points) and 2.1 min (676 k-points) on 16 vCPUs (Intel Xeon).", "r²SCAN single point (24 atoms, 392 k-points, spin-polarised): 3.1 min on 16 vCPUs (Intel Xeon).", "Together these used 1.8 vCPU-hours."]}}